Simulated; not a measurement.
{"title": "Oxidant's insertion, on hydroxylated wurtzite ZnO(0001), with 5.6 bridging OH per nm²: first ZnEt₂ binds at O–H and loses Et as C₂H₆; and in this step N₂O puts one oxygen into the grafted atom's bond to Et", "sort": "oxidant's insertion", "process": "Steps of this sort occur in a co-reactant's half-cycle of atomic layer deposition. These molecules and this surface are one of many combinations that were calculated for comparison, and need not be a working process.", "equation": "O–ZnEt* + N₂O → O–Zn(OEt)* + N₂", "notation": "A star marks what is bound to the surface. The atoms before a grafted atom count the surface's hydrogens that its ligands have taken, and it may be bonded to more. Et is ethyl.", "surface": "hydroxylated wurtzite ZnO(0001), with 5.6 bridging OH per nm², carrying the product of O–H* + ZnEt₂ → O–ZnEt* + C₂H₆. Its Zn atom is bonded to one O and one OH of the face's own", "molecules": ["ZnEt₂, diethylzinc (DEZ)", "N₂O, nitrous oxide"], "series": [{"series": "on several surfaces: first ZnEt₂ binds at X–H and loses Et as C₂H₆; and in this step N₂O puts one oxygen into the grafted atom's bond to Et", "what_changes": "the surface", "here": "hydroxylated wurtzite ZnO(0001), with 5.6 bridging OH per nm²"}, {"series": "on hydroxylated wurtzite ZnO(0001), with 5.6 bridging OH per nm²: first ZnEt₂ binds at O–H and loses Et as C₂H₆; and in this step a molecule puts one oxygen into the grafted atom's bond to Et", "what_changes": "the molecule", "here": "N₂O"}], "method": {"slab": "The slab was cut from the bulk crystal, with 4 bilayers, of which the lowest 2 are held. It has one OH for every two top Zn, at places that were sought with the learned potential PET-MAD and ranked in r²SCAN+rVV10. Its back has H on half of the O, which fills its bands. The cell has r²SCAN+rVV10's own lattice constants. The slab is undoped, so the field of the crystal's spontaneous polarisation isn't screened by carriers. For this record DFT relaxed all but the 54 held atoms of the slab's 121 (Zn₄₉C₂H₁₆O₅₄), in a periodic cell of 11.17 by 11.17 Å at 120° (1.08 nm²) that is 27.5 Å high.", "dft": "Plane-wave PAW DFT in our DFT code, with a cutoff of 540 eV (around which the plane waves fade out), the Γ point alone, Gaussian smearing of 0.01 eV and a dipole correction. Each gas is one molecule in a box, at the same cutoff. Structures were converged on r²SCAN+rVV10's own forces, to 0.03 eV/Å unless a doubt says otherwise, by our optimiser, in which a learned potential only chooses the next point. Each energy is then a single point with a search for lower electronic states, magnetic ones included. The values in HSE06-D3(BJ), rev-vdW-DF2, RPBE and ωB97M-V are such single points on r²SCAN+rVV10's structures, and not those methods' own minima or saddles. RPBE has no dispersion term, so can put a state that dispersion binds, as it does a large adsorbed molecule, far too high.", "search": "Paths were searched with the potential PET-MAD (PET-MAD-S 1.6, learned from r²SCAN without spin), with D3(BJ) added. From 1 choice of reacting atoms it relaxed 224 poses with the bonds half made, tried to climb from 35 of them to saddles, and drove the bonds from 20 other starts, and found 15 paths, repeats included. A second learned potential made 179 further searches for saddles and relaxed 200 poses of the adsorbed gas. The path that is given began as the second potential's proposal. 10 of the lowest paths were then tried in DFT. The record gives one that runs downhill from the gas if there is one, and otherwise the lowest, preferring those without side reactions. Each saddle has a negative curvature in DFT, and was followed down on both sides. A lower path, or another reaction altogether, may exist. Any barrier between the gas and the path's start wasn't searched for in DFT.", "zero_point_terms": "They are harmonic, from the vibrations of 14 atoms at and around the reacting bonds, with all the others held. Each is for r²SCAN+rVV10's own states, and needn't suit a method whose value is between others.", "warnings": "The optimiser's points go through the program's interface for dynamics, which can warn of a trajectory's energy whenever the search jumps to an unrelated structure. A real change of electronic state at a given structure shows against its single point, and is then listed as a doubt."}, "known_errors": ["This sort of step hasn't been checked against measurements. Where 17 of our saddles' energies from the gas were set against experiments, mostly for small molecules on silicon and metals, r²SCAN+rVV10 was off by 0.38 eV on average (70% of their mean size), and too low in 16. On the same structures the error was 0.30 eV (55%) in rev-vdW-DF2, 0.28 eV (51%) in RPBE.", "In 97 random steps of this kind, searched with one potential, a second search with twice the tries found a path more than 0.1 eV lower, or one with no barrier, in 16, where barriers averaged 0.9 eV. Three slower ones hadn't ended, and neither search can find a mechanism that wasn't among its routes.", "On our structures, mostly of non-metals, VASP's single points repeated 133 of r²SCAN+rVV10's barriers to 0.008 eV on average (1% of their mean size), and 159 reaction energies to 0.012 eV (1%). A finer k-mesh moved such values by under 0.01 eV on average (under 1%), and by 0.17 eV at most.", "Energies are electronic ones, extrapolated to no smearing, with no zero-point, thermal or entropy terms and no spin–orbit coupling. They hold for this slab and coverage, and the slab's size wasn't varied for this case."], "doubts": ["Some of these results are doubtful; see the notes after them."], "reacting_bonds": {"site_and_mechanism": "with the oxygen entering the bond", "bonds_to_form": ["Zn114–O124", "C116–O124"], "bonds_to_break": ["Zn114–C116", "O124–N123"]}, "outcome": "One saddle was found on the path.", "values": [{"quantity": "barrier", "definition": "The energy of the saddle less that of the adsorbed complex. The path itself starts 0.04 eV above the latter, and no barrier between those two was calculated.", "eV": {"r²SCAN+rVV10": 1.59, "HSE06-D3(BJ)": 1.96, "rev-vdW-DF2": 1.47, "RPBE": 1.43, "ωB97M-V": 2.01}, "agreement": "The slab's 4 methods with dispersion span 0.54 eV, or 34% of r²SCAN+rVV10's value.", "zero_point_term_to_add_eV": {"r²SCAN+rVV10": -0.1}}, {"quantity": "saddle's energy from the gas", "definition": "The energy of the saddle less that of the reactants apart. It's negative where the saddle lies below the gas's level.", "eV": {"r²SCAN+rVV10": 1.21, "HSE06-D3(BJ)": 1.66, "rev-vdW-DF2": 1.25, "RPBE": 1.72, "ωB97M-V": 1.63}, "agreement": "The slab's 4 methods with dispersion agree on the sign, and span 0.45 eV, or 37% of r²SCAN+rVV10's value. RPBE, without dispersion, has the same sign as r²SCAN+rVV10.", "zero_point_term_to_add_eV": {"r²SCAN+rVV10": -0.07}}, {"quantity": "reverse barrier", "definition": "The energy of the saddle less that of the path's end.", "eV": {"r²SCAN+rVV10": 4.12, "HSE06-D3(BJ)": 4.66, "rev-vdW-DF2": 3.88, "RPBE": 3.85, "ωB97M-V": 5.11}, "agreement": "The slab's 4 methods with dispersion span 1.23 eV, or 30% of r²SCAN+rVV10's value.", "zero_point_term_to_add_eV": {"r²SCAN+rVV10": -0.08}}, {"quantity": "largest rise", "definition": "Each method's own largest rise from one state to a later one, between the reactants and the products, among the states that it calculated. In r²SCAN+rVV10 it's from the adsorbed complex to the saddle.", "eV": {"r²SCAN+rVV10": 1.59, "HSE06-D3(BJ)": 1.96, "rev-vdW-DF2": 1.47, "RPBE": 1.72, "ωB97M-V": 2.01}, "agreement": "The slab's 4 methods with dispersion span 0.54 eV, or 34% of r²SCAN+rVV10's value.", "zero_point_term_to_add_eV": {"r²SCAN+rVV10": -0.1}}, {"quantity": "adsorption energy", "definition": "The energy of the adsorbed complex less that of the reactants apart. It's negative where the gas binds, before it reacts. Only places near the reacting sites were searched.", "eV": {"r²SCAN+rVV10": -0.38, "HSE06-D3(BJ)": -0.29, "rev-vdW-DF2": -0.22, "RPBE": 0.3, "ωB97M-V": -0.37}, "agreement": "The slab's 4 methods with dispersion agree on the sign, and span 0.16 eV, or 42% of r²SCAN+rVV10's value. RPBE, without dispersion, has the opposite sign to r²SCAN+rVV10.", "zero_point_term_to_add_eV": {"r²SCAN+rVV10": 0.03}}, {"quantity": "reaction energy", "definition": "The energy of the products apart less that of the reactants apart. It's negative where the step releases energy. The surface after was relaxed from this path's end, and may not be in its lowest form.", "eV": {"r²SCAN+rVV10": -2.72, "HSE06-D3(BJ)": -2.82, "rev-vdW-DF2": -2.5, "RPBE": -2.28, "ωB97M-V": -3.29}, "agreement": "The slab's 4 methods with dispersion agree on the sign, and span 0.79 eV, or 29% of r²SCAN+rVV10's value. RPBE, without dispersion, has the same sign as r²SCAN+rVV10.", "zero_point_term_to_add_eV": {"r²SCAN+rVV10": 0.0}}, {"quantity": "reaction energy to the lowest product found", "definition": "The same equation's energy, to the lowest product found, which DFT relaxed from a like state that this or another case had reached on the same face. This case's series take this value. In it Zn114 is bonded to O106, O105 and O124; C116 is bonded to H121, H120, O124 and C115; O124 is bonded to C116, Zn94 and Zn114.", "eV": {"r²SCAN+rVV10": -3.06, "HSE06-D3(BJ)": -3.2, "rev-vdW-DF2": -2.84, "RPBE": -2.53}, "agreement": "The slab's 3 methods with dispersion agree on the sign, and span 0.36 eV, or 12% of r²SCAN+rVV10's value. RPBE, without dispersion, has the same sign as r²SCAN+rVV10."}, {"quantity": "reaction energy before anything leaves", "definition": "The energy of the path's end less that of the reactants apart.", "eV": {"r²SCAN+rVV10": -2.91, "HSE06-D3(BJ)": -3.0, "rev-vdW-DF2": -2.62, "RPBE": -2.12, "ωB97M-V": -3.48}, "agreement": "The slab's 4 methods with dispersion agree on the sign, and span 0.86 eV, or 30% of r²SCAN+rVV10's value. RPBE, without dispersion, has the same sign as r²SCAN+rVV10.", "zero_point_term_to_add_eV": {"r²SCAN+rVV10": 0.01}}, {"quantity": "desorption energy of what leaves", "definition": "The energy of the products apart less that of the path's end. It includes the surface's relaxation afterwards, and no barrier to it was searched for.", "eV": {"r²SCAN+rVV10": 0.2, "HSE06-D3(BJ)": 0.18, "rev-vdW-DF2": 0.12, "RPBE": -0.16, "ωB97M-V": 0.19}, "agreement": "The slab's 4 methods with dispersion agree on the sign, and span 0.08 eV, or 40% of r²SCAN+rVV10's value. RPBE, without dispersion, has the opposite sign to r²SCAN+rVV10.", "zero_point_term_to_add_eV": {"r²SCAN+rVV10": -0.02}}], "rate_constants": {"about": "log₁₀ of rates in s⁻¹ over one saddle at one site, by harmonic transition-state theory. Each takes its method's energies, and r²SCAN+rVV10's quantum vibrations of the atoms that the zero-point terms cover, with those under 50 cm⁻¹ raised to that. The spread is that of the methods with dispersion. It isn't the whole error, since tunnelling, other paths, anharmonic motion and the other atoms' entropy are left out. None is given where a barrier is too low for the theory, or from a molecule that the method binds by under 3kT. They haven't been checked against measurements, and aren't rates of growth or etching.", "tables": [{"of": "From the gas over the saddle. It's for a free site and an ideal gas at 1 Torr, and holds while adsorbed molecules mostly desorb again. None is given where they would mostly fill the site.", "rates": [{"celsius": 100, "log10_per_second": {"r²SCAN+rVV10": -13.0, "HSE06-D3(BJ)": -19.1, "rev-vdW-DF2": -13.6, "RPBE": -20.0, "ωB97M-V": -18.8}, "spread_in_decades": 6.1}, {"celsius": 200, "log10_per_second": {"r²SCAN+rVV10": -9.6, "HSE06-D3(BJ)": -14.4, "rev-vdW-DF2": -10.1, "RPBE": -15.1, "ωB97M-V": -14.1}, "spread_in_decades": 4.8}, {"celsius": 300, "log10_per_second": {"r²SCAN+rVV10": -7.3, "HSE06-D3(BJ)": -11.3, "rev-vdW-DF2": -7.7, "RPBE": -11.8, "ωB97M-V": -11.1}, "spread_in_decades": 4.0}, {"celsius": 400, "log10_per_second": {"r²SCAN+rVV10": -5.7, "HSE06-D3(BJ)": -9.1, "rev-vdW-DF2": -6.0, "RPBE": -9.5, "ωB97M-V": -8.9}, "spread_in_decades": 3.4}]}, {"of": "From the adsorbed complex over the saddle. The molecule can desorb instead, so this doesn't rank gases by how readily they react.", "rates": [{"celsius": 100, "log10_per_second": {"r²SCAN+rVV10": -7.6, "HSE06-D3(BJ)": -12.6, "rev-vdW-DF2": -6.1, "RPBE": null, "ωB97M-V": -13.3}, "spread_in_decades": 7.2}, {"celsius": 200, "log10_per_second": {"r²SCAN+rVV10": -3.3, "HSE06-D3(BJ)": -7.2, "rev-vdW-DF2": -2.1, "RPBE": null, "ωB97M-V": -7.8}, "spread_in_decades": 5.7}, {"celsius": 300, "log10_per_second": {"r²SCAN+rVV10": -0.4, "HSE06-D3(BJ)": -3.7, "rev-vdW-DF2": 0.6, "RPBE": null, "ωB97M-V": -4.1}, "spread_in_decades": 4.7}, {"celsius": 400, "log10_per_second": {"r²SCAN+rVV10": 1.6, "HSE06-D3(BJ)": -1.2, "rev-vdW-DF2": 2.4, "RPBE": null, "ωB97M-V": -1.6}, "spread_in_decades": 4.0}]}, {"of": "Backwards from the path's end over the saddle. The molecule can desorb instead, so this doesn't rank gases by how readily they react.", "rates": [{"celsius": 100, "log10_per_second": {"r²SCAN+rVV10": -43.0, "HSE06-D3(BJ)": -50.3, "rev-vdW-DF2": -39.7, "RPBE": null, "ωB97M-V": -56.4}, "spread_in_decades": 16.7}, {"celsius": 200, "log10_per_second": {"r²SCAN+rVV10": -31.4, "HSE06-D3(BJ)": -37.2, "rev-vdW-DF2": null, "RPBE": null, "ωB97M-V": -42.0}}, {"celsius": 300, "log10_per_second": {"r²SCAN+rVV10": -23.9, "HSE06-D3(BJ)": -28.6, "rev-vdW-DF2": null, "RPBE": null, "ωB97M-V": -32.6}}, {"celsius": 400, "log10_per_second": {"r²SCAN+rVV10": -18.6, "HSE06-D3(BJ)": null, "rev-vdW-DF2": null, "RPBE": null, "ωB97M-V": null}}]}]}, "states": {"about": "All of these are r²SCAN+rVV10's, unless a key names another method. An atom's number is its place in the cell, and a bonded neighbour is any atom within about 1.3 times the sum of the covalent radii, which at a saddle can be a mere contact. Energies count from the surface before the step, with any arriving gas far away. An imaginary wavenumber is from DFT's curvature along a direction that the optimiser's model gave, so its size is a lower limit. Stiff vibrations are the harmonic ones above 1300 cm⁻¹, of the atoms around the reacting bonds alone. Atoms' moments are Hirshfeld's. A slab's gap and edges are those of the whole thin slab at its k-points, surface states and underside included, so they aren't the material's own. Where a molecule has no bound empty level, its LUMO is a state of its box. The dipole is the whole cell's, and is positive where its positive end is on top.", "in_order": [{"state": "the surface before the step", "is": "a minimum", "lengths_Å": {"Zn114–C116": 1.96}, "bonded_neighbours_Å": {"Zn114": "O106 1.87, O105 2.02, C116 1.96", "C116": "H121 1.09, H120 1.10, C115 1.53, Zn114 1.96"}, "bader_charges_e": {"Zn114": 1.01, "C116": -0.27}, "gap_eV": {"r²SCAN+rVV10": 1.57, "HSE06-D3(BJ)": 2.75}, "band_edges_from_the_vacuum_eV": {"r²SCAN+rVV10": {"highest_filled": -4.95, "lowest_empty": -3.38}, "HSE06-D3(BJ)": {"highest_filled": -5.64, "lowest_empty": -2.89}}, "dipole_e_Å": -0.09}, {"state": "the arriving gas", "is": "a molecule of N₂O", "lengths_Å": {"O124–N123": 1.18}, "stiff_vibrations_per_cm": [1339, 2343], "bonded_neighbours_Å": {"N123": "N122 1.13, O124 1.18", "O124": "N123 1.18"}, "bader_charges_e": {"N123": 0.17, "O124": -0.36}, "homo_lumo_gap_eV": {"r²SCAN+rVV10": 7.43, "HSE06-D3(BJ)": 8.63}}, {"state": "the adsorbed complex", "is": "a minimum off the path, the lowest that was found with the gas whole, which may lie at another site", "energy_eV": -0.38, "lengths_Å": {"O124–N123": 1.18, "N122–Zn92": 3.03, "O124–Zn95": 3.03}, "bonded_neighbours_Å": {"Zn92": "O85 1.99, O80 2.05, O103 2.14, O83 2.16, O106 2.17", "Zn95": "O88 1.99, O81 2.03, O83 2.04, O107 2.17", "N122": "N123 1.13", "N123": "N122 1.13, O124 1.18", "O124": "N123 1.18"}, "bader_charges_e": {"Zn92": 1.35, "Zn95": 1.34, "N122": 0.19, "N123": 0.17, "O124": -0.39, "sum over the atoms from the gas": -0.04}, "gap_eV": {"r²SCAN+rVV10": 1.59, "HSE06-D3(BJ)": 2.76}, "dipole_e_Å": -0.07}, {"state": "the path's start", "is": "a minimum", "energy_eV": -0.33, "lengths_Å": {"Zn114–O124": 2.8, "C116–O124": 3.5, "Zn114–C116": 1.95, "O124–N123": 1.18}}, {"state": "the saddle", "is": "a saddle", "energy_eV": 1.21, "lengths_Å": {"Zn114–O124": 1.89, "C116–O124": 2.35, "Zn114–C116": 2.09, "O124–N123": 1.58}, "angles_deg": {"C116–Zn114–O124": 72, "N123–O124–Zn114": 113, "Zn114–C116–O124": 50, "N123–O124–C116": 170}, "imaginary_wavenumber_per_cm": 561, "bonded_neighbours_Å": {"Zn114": "O106 1.85, O124 1.89, O105 1.99, C116 2.09", "C116": "H121 1.08, H120 1.08, C115 1.52, Zn114 2.09", "N123": "N122 1.13, O124 1.58", "O124": "N123 1.58, Zn114 1.89"}, "bader_charges_e": {"Zn114": 1.24, "C116": -0.14, "N123": 0.06, "O124": -0.62}, "moments_muB": {"cell": 0.0, "C116": 0.15}, "gap_eV": {"r²SCAN+rVV10": 1.36, "HSE06-D3(BJ)": 2.53}, "dipole_e_Å": -0.1}, {"state": "the path's end", "is": "a minimum", "energy_eV": -2.91, "lengths_Å": {"Zn114–O124": 1.82, "C116–O124": 1.4, "Zn114–C116": 2.78, "O124–N123": 5.08}, "bonded_neighbours_Å": {"Zn114": "O124 1.82, O106 1.85, O105 1.97", "C116": "H120 1.10, H121 1.10, O124 1.40, C115 1.53", "N123": "N122 1.09", "O124": "C116 1.40, Zn114 1.82"}, "bader_charges_e": {"Zn114": 1.23, "C116": 0.65, "N123": 0.02, "O124": -1.18}, "gap_eV": {"r²SCAN+rVV10": 1.61, "HSE06-D3(BJ)": 2.91}, "dipole_e_Å": -0.34}, {"state": "the surface after the step", "is": "a minimum", "lengths_Å": {"Zn114–O124": 1.82, "C116–O124": 1.4, "Zn114–C116": 2.78}, "bonded_neighbours_Å": {"Zn114": "O124 1.82, O106 1.85, O105 1.97", "C116": "H120 1.10, H121 1.10, O124 1.40, C115 1.53", "O124": "C116 1.40, Zn114 1.82"}, "bader_charges_e": {"Zn114": 1.23, "C116": 0.65, "O124": -1.18}, "gap_eV": {"r²SCAN+rVV10": 1.59, "HSE06-D3(BJ)": 2.86}, "band_edges_from_the_vacuum_eV": {"r²SCAN+rVV10": {"highest_filled": -5.4, "lowest_empty": -3.81}, "HSE06-D3(BJ)": {"highest_filled": -6.2, "lowest_empty": -3.34}}, "dipole_e_Å": -0.35}, {"state": "the leaving gas", "is": "a molecule of N₂", "stiff_vibrations_per_cm": [2431], "bonded_neighbours_Å": {"N123": "N122 1.09"}, "bader_charges_e": {"N123": 0.0}, "homo_lumo_gap_eV": {"r²SCAN+rVV10": 9.16, "HSE06-D3(BJ)": 10.84}}]}, "structures": {"about": "Positions in Å of the reacting groups and the atoms that hold them, with the vacuum along +z. The slab is periodic in its plane, so two bonded atoms may be printed a cell apart. The minima and saddles are r²SCAN+rVV10's.", "the path's start": "O105 -1.53 3.66 17.27; O106 -0.22 6.26 16.67; Zn114 -1.29 5.55 18.02; C115 -3.83 6.01 19.39; C116 -2.33 5.84 19.65; H120 -2.17 4.97 20.30; H121 -1.95 6.70 20.20; N122 2.59 4.87 17.73; N123 1.84 4.91 18.57; O124 1.05 4.95 19.44", "the saddle": "O105 -1.70 3.66 17.27; O106 -0.26 6.28 16.66; Zn114 -0.74 5.20 18.08; C115 -2.85 6.02 19.49; C116 -1.55 5.42 19.99; H120 -1.64 4.43 20.43; H121 -0.95 6.08 20.61; N122 2.41 4.65 17.63; N123 2.02 4.49 18.67; O124 0.60 4.75 19.33", "the path's end": "O105 -1.65 3.59 17.30; O106 -0.22 6.26 16.66; Zn114 -1.37 5.45 17.87; C115 -3.04 8.11 18.50; C116 -2.64 7.18 19.64; H120 -3.41 7.23 20.43; H121 -1.71 7.56 20.10; N122 2.51 4.81 17.84; N123 2.41 4.65 18.92; O124 -2.51 5.84 19.24"}, "notes_on_the_results": {"doubts": ["The single point of the saddle has a force of 0.13 eV/Å, where the run that made its structure had 0.01. That run had no spin, and the single point has moments."]}, "run_times": ["search for the lowest product with the learned potential PET-MAD and D3(BJ), 2 runs (124 to 129 atoms): 369 to 408 s each on 16 vCPUs (Intel Xeon).", "first guesses at the step's saddles with the learned potential PET-MAD and D3(BJ), 2 runs (124 to 129 atoms): 446 to 490 s each on 16 vCPUs (AMD EPYC).", "relaxations with a learned potential, and not DFT, 3 runs (121 to 124 atoms): 49 to 82 s each on one shared H100.", "checks of the proposed structures with the learned potential PET-MAD and D3(BJ), 3 runs (124 to 129 atoms): 35 to 248 s each on 8 vCPUs (AMD EPYC, Intel Xeon).", "r²SCAN+rVV10 relaxation in our DFT code, with the learned potential PET-MAD choosing the steps, 18 runs (114 to 124 atoms): 30 to 228 s each on 16 vCPUs (AMD EPYC, Intel Xeon).", "r²SCAN+rVV10 single point in our DFT code, with a search for lower electronic states, 21 runs (114 to 124 atoms): 41 to 288 s each on 16 vCPUs (AMD EPYC, Intel Xeon, Intel Xeon 6975P-C, Intel Xeon Platinum 8259CL).", "r²SCAN+rVV10 relaxation of a molecule in our DFT code, with the learned potential PET-MAD choosing the steps, 3 runs (2 to 15 atoms): 20 to 61 s each on 8 vCPUs (AMD EPYC, Intel Xeon).", "r²SCAN+rVV10 single point of a molecule in our DFT code, with a search for lower electronic states, 3 runs (2 to 15 atoms): 20 to 37 s each on 8 vCPUs (AMD EPYC, AMD EPYC 9755, Intel Xeon).", "relaxations with the learned potential PET-MAD and D3(BJ) (121 atoms): 92 s on 16 vCPUs (AMD EPYC).", "search for the step's paths with the learned potential PET-MAD and D3(BJ) (124 atoms): 4,724 s on 16 vCPUs (Intel Xeon).", "searches for saddles and their ends with a learned potential, and not DFT, 3 runs (124 atoms): 43 to 387 s each on one shared H100.", "turning groups about their bonds, with no energies: 2 s on 4 vCPUs (AMD EPYC).", "r²SCAN+rVV10 search for saddles and their ends in our DFT code, with the learned potential PET-MAD choosing the steps (124 atoms): 2,474 s on 16 vCPUs (AMD EPYC).", "rev-vdW-DF2 single point in our DFT code, with a search for lower electronic states, 2 runs (121 to 122 atoms): 38 to 53 s each on 16 vCPUs (AMD EPYC).", "RPBE single point in our DFT code, with a search for lower electronic states, 2 runs (121 to 122 atoms): 33 to 36 s each on 16 vCPUs (AMD EPYC).", "HSE06-D3(BJ) single point in our DFT code, with a search for lower electronic states (122 atoms): 17 s on one H100.", "rev-vdW-DF2 single point of a molecule in our DFT code, with a search for lower electronic states, 2 runs (2 to 3 atoms): 18 to 33 s each on 8 vCPUs (AMD EPYC, Intel Xeon).", "RPBE single point of a molecule in our DFT code, with a search for lower electronic states, 2 runs (2 to 3 atoms): 5 to 11 s each on 8 vCPUs (AMD EPYC 9755, Intel Xeon).", "HSE06-D3(BJ) single point of a molecule in our DFT code, with a search for lower electronic states, 2 runs (2 to 3 atoms): 22 to 38 s each on 8 vCPUs (AMD EPYC, Intel Xeon).", "ωB97M-V single point of a molecule in our DFT code, with a search for lower electronic states, 2 runs (2 to 3 atoms): 35 to 44 s each on 8 vCPUs (AMD EPYC 9755, Intel Xeon).", "HSE06-D3(BJ) single point in our DFT code, with a search for lower electronic states (121 atoms): 14 s on one H200.", "ωB97M-V single point in our DFT code, with a search for lower electronic states (121 atoms): 29 s on one H200.", "rev-vdW-DF2 single points on 4 structures in our DFT code, with a search for lower electronic states (124 atoms): 256 s on 16 vCPUs (Intel Xeon).", "RPBE single points on 4 structures in our DFT code, with a search for lower electronic states (124 atoms): 325 s on 16 vCPUs (Intel Xeon).", "HSE06-D3(BJ) single points on 4 structures in our DFT code, with a search for lower electronic states (124 atoms): 1,479 s on 16 vCPUs (AMD EPYC).", "ωB97M-V single points on 4 structures in our DFT code, with a search for lower electronic states (124 atoms): 2,817 s on 16 vCPUs (AMD EPYC).", "r²SCAN+rVV10 force constants by finite differences in our DFT code, 5 runs (121 to 124 atoms): 555 to 1,876 s each on 16 vCPUs (AMD EPYC, Intel Xeon).", "r²SCAN+rVV10 force constants by finite differences in our DFT code, 2 runs (2 to 3 atoms): 32 to 64 s each on 8 vCPUs (AMD EPYC, AMD EPYC 9755)."]}